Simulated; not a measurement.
{"formula": "MgHfO3", "space_group": "R3c", "property": "Raman spectrum", "method": {"name": "harmonic modes at Γ, from force constants, Born charges and Raman tensors by perturbation theory in r²SCAN, with Placzek's formula for a powder's areas at 532 nm and 300 K, off resonance", "program": "The DFT code, with our own scripts for the modes, their symmetries and their areas", "known_error": "In our tests on 40 insulators, half of 110 measured Raman lines were met within 1.4%, and nine in ten within 7%; the line of largest area was the one that is measured strongest in 8 of 10 crystals (whose spectra we took from memory), and no efficiency was set against a measured one."}, "notes": ["Strongest means of largest area. Widths aren't calculated, and a narrow line may stand taller.", "Only a few kinds of bond are examined in naming a mode's motion, so it may also stretch others.", "Polar modes are given at their transverse frequencies, with only the Raman area that is scattered within about 15 cm⁻¹ of those. Their longitudinal and oblique waves scatter at other frequencies, and are left out of the lines, the total and the shares.", "The values leave out spin–orbit coupling.", "The remaining notes are on the crystal's structure and ground state.", "The gap in r²SCAN is typically 20 to 30% too narrow, by our tests."], "caution": "Some of these results are doubtful; see the notes after them.", "values": {"lines_allowed_by_symmetry": 13, "strongest_line_cm-1": 287, "strongest_line_percent_of_area": 15, "strongest_line_efficiency_1e-9_per_cm_per_sr": 28, "total_efficiency_1e-9_per_cm_per_sr": 190, "lines": [{"frequency_cm-1": 172, "symmetry": "E", "area_percent_of_strongest": 50, "kinetic_energy_and_motion": "Hf 91%"}, {"frequency_cm-1": 236, "symmetry": "A1", "area_percent_of_strongest": 91, "kinetic_energy_and_motion": "O 48%, Hf 28%, Mg 24%"}, {"frequency_cm-1": 249, "symmetry": "E", "area_percent_of_strongest": 27, "kinetic_energy_and_motion": "O 67%, Mg 20%"}, {"frequency_cm-1": 287, "symmetry": "E", "area_percent_of_strongest": 100, "kinetic_energy_and_motion": "O 45%, Mg 39%, Hf 16%"}, {"frequency_cm-1": 299, "symmetry": "E", "area_percent_of_strongest": 16, "kinetic_energy_and_motion": "O 94%"}, {"frequency_cm-1": 303, "symmetry": "A1", "area_percent_of_strongest": 11, "kinetic_energy_and_motion": "Mg 63%, O 37%; stretches Mg–O"}, {"frequency_cm-1": 363, "symmetry": "E", "area_percent_of_strongest": 36, "kinetic_energy_and_motion": "Mg 72%, O 25%; stretches Mg–O"}, {"frequency_cm-1": 408, "symmetry": "E", "area_percent_of_strongest": 19, "kinetic_energy_and_motion": "O 50%, Mg 50%; stretches Mg–O"}, {"frequency_cm-1": 454, "symmetry": "E", "area_percent_of_strongest": 83, "kinetic_energy_and_motion": "O 98%; stretches Hf–O"}, {"frequency_cm-1": 455, "symmetry": "A1", "area_percent_of_strongest": 45, "kinetic_energy_and_motion": "O 98%; stretches Mg–O"}, {"frequency_cm-1": 527, "symmetry": "A1", "area_percent_of_strongest": 71, "kinetic_energy_and_motion": "O 98%; stretches Hf–O"}, {"frequency_cm-1": 562, "symmetry": "E", "area_percent_of_strongest": 16, "kinetic_energy_and_motion": "O 98%; stretches Hf–O"}, {"frequency_cm-1": 593, "symmetry": "E", "area_percent_of_strongest": 91, "kinetic_energy_and_motion": "O 98%; stretches Hf–O"}], "optical_modes_by_where_symmetry_allows_them": {"Raman and infrared": "4A1 + 9E", "neither Raman nor infrared": "5A2"}, "mean_electronic_permittivity": 3.84}, "structure": {"cell": {"a": 5.262, "c": 14.206}, "sites": [["Mg", "6a", 0, 0, 0], ["Hf", "6a", 0, 0, 0.2106], ["O", "18b", 0.0345, 0.3618, 0.2739]], "relaxed_in": "r²SCAN", "starting_structure": "a calculated one, made by putting other elements into a structure from the Materials Project or the Crystallography Open Database and relaxing it with the learned potential PET-OMat"}, "ground_state": {"method": "r²SCAN", "program": "dft", "energy_above_hull_meV_per_atom": 32, "magnetic_order": "none"}, "notes_on_the_results": {"notes": ["The line at 593 cm⁻¹ is 91% as strong as the strongest, so a small error could make them change places.", "A separate calculation of its harmonic spectrum, by frozen waves, found no imaginary mode at its own wavevectors."]}, "run_times": {"this_property": ["r²SCAN DFPT Γ-point phonons, permittivity and Born charges with their ground state (10 atoms, 108 k-points, further k-points of its own for the field's response): 99 s on 4 vCPUs (Intel Xeon Platinum 8259CL).", "r²SCAN DFPT Raman tensors and χ⁽²⁾ with their ground state (10 atoms, 3×3×3 k-mesh, 4×4×4 k-mesh for the density and further k-points of its own for the field's response): 28 s on 16 vCPUs (AMD EPYC).", "Together these used 14 vCPU-minutes."]}}